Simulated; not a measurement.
{"formula": "LaSbO3", "space_group": "P2_1/m", "property": "spin–orbit splittings at the band edges", "method": {"name": "r²SCAN with spin–orbit coupling", "program": "dft", "known_error": "In our tests on 11 semiconductors with no atom heavier than tellurium, r²SCAN's split-off energies were typically 5% under the measured ones (in Carrier and Wei, arXiv:cond-mat/0403409), while its gaps are usually too narrow, and its spin splittings have had only one test against measurement (Sakano et al., arXiv:1205.3005)."}, "notes": ["The bands, and so the gap, were made self-consistent with spin–orbit coupling, with no atom moved.", "The crystal has an inversion, which with time reversal keeps every level twofold, so no band's spins are split.", "Coordinates of k are in the reciprocal axes of the conventional cell.", "The remaining notes are on the crystal's structure and ground state.", "The gap in r²SCAN+rVV10 is typically 20 to 30% too narrow, by our tests."], "structure": {"cell": {"a": 4.205, "b": 5.453, "c": 6.91, "beta": 100.34}, "sites": [["La", "2e", 0.2029, 0.25, 0.3489], ["Sb", "2e", 0.3625, 0.25, 0.8578], ["O", "2e", 0.8439, 0.25, 0.8217], ["O", "4f", 0.2943, 0.5025, 0.6511]], "relaxed_in": "r²SCAN+rVV10", "starting_structure": "a guess, made by putting other elements into another crystal's structure, and relaxing or resizing it with learned potentials"}, "values": {"r²SCAN_gap_without_the_coupling_eV": 1.79, "r²SCAN_gap_with_the_coupling_eV": 1.78, "valence_top_at": "zone-boundary point k = (0.5, 0, 0)", "conduction_bottom_at": "zone-boundary point k = (0.5, 0, −0.5)", "valence_spin_splitting_meV": 0, "valence_spin_splitting_coefficient_α_eV_Å": 0, "conduction_spin_splitting_meV": 0, "conduction_spin_splitting_coefficient_α_eV_Å": 0}, "ground_state": {"method": "r²SCAN+rVV10", "program": "dft", "energy_above_hull_meV_per_atom": 73, "magnetic_order": "none"}, "notes_on_the_results": {"notes": ["Without the coupling, neither edge is a threefold level that lies clear of the other bands, so no split-off energy is given."]}, "run_times": {"this_property": ["r²SCAN single point, 2 runs (10 atoms): 7 s (72 k-points) and 14 s (270 k-points) on 4 vCPUs (AMD EPYC).", "r²SCAN single point with band energies (10 atoms, 72 k-points, bands at 129 k-points): 6 s on 16 vCPUs (AMD EPYC).", "r²SCAN single point with band energies (10 atoms, 72 k-points, bands at 22 k-points): 10 s on 4 vCPUs (AMD EPYC).", "r²SCAN+SOC single point with band energies (10 atoms, 72 k-points, with a search for the band edges over many further k-points): 11 s on 16 vCPUs (AMD EPYC).", "Together these used 6.6 vCPU-minutes."]}}